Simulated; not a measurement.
{"formula": "PdAuZn", "space_group": "I4mm", "property": "relaxed structure and formation energy", "method": {"name": "r²SCAN", "program": "dft", "known_error": "On alloys and other crystals with few anions or none in our tests, it missed measured formation enthalpies by 0.05 eV per atom and volumes by 1.5% on average. Its competing phases and elements may have used any of our builds. Put on one zero, their energies agreed within 0.13 meV per atom in nine of ten, but about one magnetic run in fifty ended in another state."}, "notes": ["A learned potential took the relaxation's first steps, and DFT finished it. No distortion of lower symmetry was looked for, except any that an order of spins or orbitals brings, so the crystal may be unstable against one.", "The values with spin–orbit coupling rest on a further run, with no atom moved. All the others leave it out.", "The hull is built from a list of measured and predicted phases of these elements, in the same method. Most of those were relaxed by a learned potential and then loosely by DFT, which in a few left the potential's cell as it was.", "In our tests the cohesive energies of 22 transition metals missed by 0.4 eV per atom on average, and a compound carries its elements' errors in proportion.", "The states at the Fermi level are averaged over about 0.1 eV.", "The formation energy is relative to fcc Pd (ferromagnetic in r²SCAN, unlike the real metal; the moments lower that metal by about 10 meV per Pd atom), fcc Au and hcp Zn.", "Our list of phases has no other structure of this formula, so none was compared."], "structure": {"cell": {"a": 2.99, "c": 10.2}, "sites": [["Pd", "2a", 0, 0, 0], ["Au", "2a", 0, 0, 0.3095], ["Zn", "2a", 0, 0, 0.6452]], "relaxed_in": "r²SCAN", "before_relaxation": {"source": "a calculated one from the Alexandria database", "space_group": "I4mm", "cell": {"a": 2.932, "c": 10.97}, "sites": [["Pd", "2a", 0, 0, 0], ["Au", "2a", 0, 0, 0.3142], ["Zn", "2a", 0, 0, 0.6466]]}}, "values": {"formation_energy_eV_per_atom": -0.363, "energy_above_hull_meV_per_atom": 44, "cohesive_energy_eV_per_atom": 3.36, "band_gap_eV": 0.0, "states_at_fermi_level_per_eV_per_atom": 0.31, "unenhanced_sommerfeld_coefficient_mJ_per_K2_per_mol_of_atoms": 0.74, "density_g_per_cm3": 13.43, "volume_Å3_per_atom": 15.2, "magnetic_order": "none", "formation_energy_with_spin_orbit_eV_per_atom": -0.364, "band_gap_with_spin_orbit_eV": 0.0, "states_at_fermi_level_with_spin_orbit_per_eV_per_atom": 0.32, "dimensions_of_bonding": 3, "is_polar": true, "nearest_neighbours_Å": {"Pd–Zn": 2.58, "Au–Zn": 2.7}, "neighbours": {"Pd": "4 Zn at 2.58 Å, 4 Au at 2.87 Å and 4 Pd at 2.99 Å", "Au": "4 Zn at 2.70 Å, 4 Pd at 2.87 Å and 4 Au at 2.99 Å", "Zn": "4 Pd at 2.58 Å, 4 Au at 2.70 Å and 4 Zn at 2.99 Å"}, "lowest_mixture_of_other_formulas": [{"formula": "PdAu2Zn", "space_group": "P4/mmm", "share_of_atoms": 0.667, "formation_energy_eV_per_atom": -0.312, "structure_is_from": "Alexandria"}, {"formula": "PdZn", "space_group": "P4/mmm", "share_of_atoms": 0.333, "formation_energy_eV_per_atom": -0.596, "structure_is_from": "the Materials Project"}], "energy_above_that_mixture_meV_per_atom": 44}, "notes_on_the_results": {"notes": ["No lower state came from starting with parallel spins."]}, "run_times": {"relaxation_and_ground_state": ["The learned potential PET-MAD, first guess at the structure, which DFT may not use (3 atoms): 9 s on 4 vCPUs (Intel Xeon).", "r²SCAN single point, 4 runs (3 atoms): from 7 s (800 k-points, light settings) to 11 s (800 k-points, spin-polarised, light settings) on 4 vCPUs (Intel Xeon), summing to 38 s.", "r²SCAN relaxation (3 atoms, 800 k-points, 6 steps): 18 s on 4 vCPUs (Intel Xeon).", "r²SCAN relaxation (3 atoms, 4,608 k-points, 7 steps): 24 s on 16 vCPUs (Intel Xeon).", "r²SCAN single point with band energies (3 atoms, 972 k-points, bands at 387 k-points): 14 s on 4 vCPUs (Intel Xeon).", "r²SCAN single point with density of states (3 atoms, 3,087 k-points): 32 s on 4 vCPUs (Intel Xeon).", "r²SCAN+SOC single point with density of states (3 atoms, 3,087 k-points): 12 s on 16 vCPUs (AMD EPYC).", "Together these used 17 vCPU-minutes."]}}